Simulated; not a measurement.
{"material": "a (111) superlattice of rock-salt MgO and ZnO, with 2 and 2 planes of cations in turn, stress-free", "wanted": "its energy against competing phases", "series": ["a (111) superlattice of rock-salt MgO and another oxide, with 2 and 2 planes of cations in turn, stress-free: that oxide changes", "a (hkl) superlattice of rock-salt MgO and ZnO, with 2 and 2 planes of cations in turn, stress-free: the layers' plane changes", "a (111) superlattice of rock-salt MgO and ZnO, stress-free: the number of planes of each changes"], "method": "Plane-wave PAW DFT in VASP 6.6.1 (a patched build, r10), at 0 K and without spin, in a neutral periodic cell, Mg₈Zn₈O₁₆. It has a cutoff of 600 eV, mostly the GW potentials, a correction for Pulay stress, and 16 k-points, moved a quarter of a step off Γ. The learned potential PET-MAD searched for distortions from 34 shaken starts, and PBEsol relaxed its lowest minimum. Each functional relaxed the atoms and the lattice itself, and went on downhill wherever a vibration at Γ was unstable, alone or with a strain, whose stiffness was taken from the learned potential. So only distortions with this cell's period were tried. Each other phase has its own search and relaxations, in a cell and on a k-mesh of its own. The wurtzite cell had no test of its vibrations in DFT. HSE06's energies are for the r²SCAN+rVV10 structures, as PBEsol's on a fine k-mesh plus the hybrid's change from it on a coarse one.", "definitions": "A formula unit is that of the undoped host, MgO, with its share of any added or missing atoms. Energies have no zero-point or thermal part, and no surfaces. A cell's framework is the bonds of the cations on Mg's sites, up to 1.3 times each one's mean length. The cell counts as its phase while it keeps most of the ideal framework's bonds, gains few others, and keeps roughly its shape, so it may be tilted, distorted, or rebuilt around a dopant. Coordinations are Hoppe's effective ones. Wurtzite includes its flattened form, in which each atom has five bonds. Other compounds of these elements, which weren't tried, may lie lower.", "known_errors": ["Against measurements, where the first method is judged by marks that were set beforehand.", "Whether (Be,Mg)O films grow as rock salt or as wurtzite, in r²SCAN+rVV10, PBEsol, the LDA and HSE06: it's right in 2, 2, 2 and 2 of 2 (mark 100%). That passes.", "No superlattice has a check against measurements.", "No energy of splitting has a check against measurements.", "In four cases, finer k-meshes moved these energies by up to 1.5 meV per formula unit (6% of that difference), and HSE06's by up to 4 meV (1% of that one).", "The learned potential slightly favours polar forms. Of the first 135 cells that were searched again from another seed, two ended lower, by 1 and 4 meV per formula unit. "], "a_formula_unit_could_split_into": {"rock-salt MgO": 0.5, "wurtzite ZnO": 0.5}, "its energy over the compounds into which it could split, in meV per formula unit": {"r²SCAN+rVV10": 75.1, "PBEsol": 109.6, "LDA": 105.5, "HSE06": 133.1, "methods_agree_on_the_sign": "yes"}, "each_phase_in_r²SCAN+rVV10": {"rock-salt": {"space_group": "R-3m", "a_b_c_A": [4.224, 4.224, 4.224], "volume_per_formula_unit_A3": 18.84, "mean_bond_A_and_coordination": {"Mg": [2.096, 6.0], "Zn": [2.128, 6.0]}, "framework's_bonds": {"ideal": 96, "lost": 0, "new": 0}, "largest_shift_from_an_ideal_site_A": 0.05, "HSE06_gap_eV": 4.17}, "rock-salt MgO": {"space_group": "Fm-3m", "a_b_c_A": [4.187, 4.187, 4.187], "volume_per_formula_unit_A3": 18.35, "mean_bond_A_and_coordination": {"Mg": [2.093, 6.0]}, "framework's_bonds": {"ideal": 48, "lost": 0, "new": 0}, "largest_shift_from_an_ideal_site_A": 0.0, "HSE06_gap_eV": 6.66}, "wurtzite ZnO": {"space_group": "P6_3mc", "a_b_c_A": [3.227, 3.229, 5.207], "volume_per_formula_unit_A3": 23.5, "mean_bond_A_and_coordination": {"Zn": [1.969, 4.0]}, "framework's_bonds": {"ideal": 16, "lost": 0, "new": 0}, "largest_shift_from_an_ideal_site_A": 0.03, "HSE06_gap_eV": 2.57}}, "run_times": ["a search with the learned potential PET-MAD, 3 runs (8 to 32 atoms): 26 to 76 s each on 16 vCPUs (AMD EPYC).", "PBEsol relaxation in VASP, 2 runs (32 atoms): 152 to 158 s each on 32 vCPUs (AMD EPYC).", "PBEsol forces on displaced atoms in VASP (32 atoms): 473 s on 32 vCPUs (Intel Xeon).", "r²SCAN+rVV10 relaxation in VASP (32 atoms): 1,035 s on 32 vCPUs (AMD EPYC).", "PBEsol permittivity and Born charges by perturbation theory in VASP, 2 runs (32 atoms): 622 to 662 s each on 32 vCPUs (AMD EPYC).", "r²SCAN+rVV10 forces on displaced atoms in VASP, 2 runs (32 atoms): 623 to 672 s each on 32 vCPUs (AMD EPYC, Intel Xeon).", "r²SCAN+rVV10 forces on a crystal that slides across the grid in VASP, 2 runs (32 atoms): 208 to 222 s each on 16 vCPUs (AMD EPYC, Intel Xeon).", "r²SCAN+rVV10 relaxation under constant forces in VASP (32 atoms): 572 s on 32 vCPUs (Intel Xeon).", "r²SCAN+rVV10 levels on a fine mesh in VASP (32 atoms): 171 s on 32 vCPUs (AMD EPYC).", "PBEsol relaxation under constant forces in VASP (32 atoms): 109 s on 32 vCPUs (Intel Xeon).", "PBEsol levels on a fine mesh in VASP, 2 runs (32 atoms): 123 to 134 s each on 32 vCPUs (AMD EPYC).", "LDA relaxation in VASP (32 atoms): 397 s on 32 vCPUs (AMD EPYC).", "LDA forces on displaced atoms in VASP (32 atoms): 389 s on 32 vCPUs (AMD EPYC).", "LDA permittivity and Born charges by perturbation theory in VASP (32 atoms): 502 s on 32 vCPUs (Intel Xeon).", "LDA relaxation under constant forces in VASP (32 atoms): 233 s on 32 vCPUs (AMD EPYC).", "LDA levels on a fine mesh in VASP (32 atoms): 76 s on 32 vCPUs (Intel Xeon).", "HSE06 single point in VASP, 3 runs (8 to 32 atoms): 93 to 308 s each on 32 vCPUs (AMD EPYC, Intel Xeon).", "dielectric-dependent hybrid single point in VASP (32 atoms): 391 s on 32 vCPUs (AMD EPYC).", "PBEsol relaxation in VASP, 4 runs (8 to 16 atoms): 9 to 29 s each on 16 vCPUs (AMD EPYC, Intel Xeon).", "PBEsol forces on displaced atoms in VASP (16 atoms): 86 s on 16 vCPUs (AMD EPYC).", "r²SCAN+rVV10 relaxation in VASP, 2 runs (8 to 16 atoms): 81 to 439 s each on 16 vCPUs (AMD EPYC, Intel Xeon).", "PBEsol permittivity and Born charges by perturbation theory in VASP (16 atoms): 111 s on 16 vCPUs (Intel Xeon).", "r²SCAN+rVV10 forces on displaced atoms in VASP (16 atoms): 383 s on 16 vCPUs (AMD EPYC).", "LDA relaxation in VASP, 2 runs (8 to 16 atoms): 22 to 36 s each on 16 vCPUs (AMD EPYC, Intel Xeon).", "LDA forces on displaced atoms in VASP (16 atoms): 42 s on 16 vCPUs (AMD EPYC).", "PBEsol levels on a fine mesh in VASP, 2 runs (8 to 16 atoms): 38 to 85 s each on 16 vCPUs (AMD EPYC, Intel Xeon)."]}